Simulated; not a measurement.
{"formula": "CdSnSbAs", "space_group": "R3m", "property": "Mössbauer parameters", "of": {"nucleus": "119Sn"}, "method": {"name": "r²SCAN+rVV10", "program": "dft", "known_error": "In our tests its isomer shifts missed 27 measured ones by 0.12 mm/s on average, and its splittings were typically a quarter off, and too large for tin(II)."}, "notes": ["The parameters are for atoms at rest. Velocities are for the γ ray of 23.87 keV. The splitting has the sign of eQVzz, for the excited level's tabulated quadrupole moment Q of −132 mb (Stone, IAEA, INDC(NDS)-0833, 2021).", "The isomer shift is against CaSnO₃ or SnO₂, from the density at the nucleus by a straight line that is fitted to the measured shifts of 27 sites. How well it ranks similar crystals hasn't been tested.", "Spin–orbit coupling is left out, which can move the gradients at and beside Sn and Sb. In our tests it moved some heavy elements' by next to nothing, and Bi's in Bi₂Se₃ by over half."], "caution": "The crystal's structure or ground state is in some doubt; see the notes after the results.", "values": {"sites": {"Sn": {"isomer_shift_mm_per_s": 1.96, "quadrupole_splitting_mm_per_s": 0.78, "Vzz_1e21_V_per_m2": -9.38, "asymmetry": 0, "Vzz_axis": "along c (towards a neighbouring As)"}}}, "structure": {"cell": {"a": 4.454, "c": 21.735}, "sites": [["Cd", "3a", 0, 0, 0], ["Sn", "3a", 0, 0, 0.4722], ["Sb", "3a", 0, 0, 0.8637], ["As", "3a", 0, 0, 0.3542]], "relaxed_in": "r²SCAN+rVV10", "starting_structure": "a calculated one from the Alexandria database"}, "ground_state": {"method": "r²SCAN+rVV10", "program": "dft", "energy_above_hull_meV_per_atom": 22, "magnetic_order": "none"}, "notes_on_the_results": {"notes": ["By Löwdin's projections, Sn's valence shell holds 1.39 s and 2.38 p electrons, of which the p orbital along the axis of Vzz holds 0.79 electrons, and the two across it 0.79 each on average. These counts move charge from anions to cations, so they compare only between sites with like neighbours, and to about 0.03 electron. In our tests an imbalance of under 0.2 electron followed the gradient poorly. In a few test crystals an s electron was worth about +3.6 mm/s of shift, and a p electron −0.4.", "The remaining notes are on the crystal's structure and ground state.", "The ground state's bands, in r²SCAN+rVV10, touch or overlap only slightly, and that functional can close a real gap."]}, "run_times": {"this_property": ["r²SCAN+rVV10 single point with electric field gradients, 2 runs (4 atoms): 16 s (4,000 k-points) and 26 s (8,788 k-points) on 16 vCPUs (AMD EPYC).", "r²SCAN+rVV10 single point (4 atoms, 1,728 k-points): 39 s on 4 vCPUs (AMD EPYC).", "Together these used 14 vCPU-minutes."]}}